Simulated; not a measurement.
{"formula": "Zr5Co2Ni", "space_group": "I4/mcm", "property": "magnetic ground state among collinear orders", "method": {"name": "r²SCAN", "program": "dft", "known_error": "On metals of V to Ni other than oxides and halides in our tests, it told rightly whether a magnet has a net moment or is an antiferromagnet in 82 of 96, made strong magnets' net moments 14% too large on average, and gave moments to 13 of 22 that have no magnetic order. Its competing phases and elements may have used any of our builds. Put on one zero, their energies agreed within 0.13 meV per atom in nine of ten, but about one magnetic run in fifty ended in another state."}, "notes": ["The moments are spins alone, and a site's is that within a sphere whose radius is about 0.4 of its atom's shortest bond.", "r²SCAN puts the magnetic metals Cr, Fe and Co too low in energy beside many of their compounds, so one that has been made can seem unstable, most of all where that element is among its competing phases.", "Plain r²SCAN's moments in the antiferromagnetic metals that we tested were about right where the measured ones are large, but 1 to 2 μB too high where those are about 2 μB or less. Plain r²SCAN also gives moments, small or large, to many metals that have no magnetic order."], "caution": "Some of these results are doubtful; see the notes after them.", "values": {"magnetic_order": "antiferromagnetic", "kind_of_order_is_decided_in_this_method": false, "net_moment_μB_per_formula_unit": 0.0, "site_moments_μB": {"Co": [0.3, -0.3]}, "list_of_orders": [{"order": "the ground state's order (spins opposed in all of the Co–Co pairs at 2.41 Å and half at 6.95 Å)", "energy_meV_per_magnetic_atom": -0.6}, {"order": "no moments", "energy_meV_per_magnetic_atom": 0}]}, "structure": {"cell": {"a": 6.534, "c": 13.478}, "sites": [["Zr", "4c", 0, 0, 0], ["Zr", "16l", 0.1683, 0.6683, 0.1487], ["Co", "8h", 0.3693, 0.8693, 0], ["Ni", "4a", 0, 0, 0.25]], "relaxed_in": "r²SCAN", "starting_structure": "a calculated one from the Alexandria database"}, "ground_state": {"method": "r²SCAN", "program": "dft", "energy_above_hull_meV_per_atom": 116}, "notes_on_the_results": {"notes": ["By their coarse meshes of k-points, the list's energies can be several meV off.", "The magnetic order is undecided, since the lowest states are too close to rank with confidence. The values are for one of them. Spins are opposed in all of the Co–Co pairs at 2.41 Å. The spins form (100) layers 1.7 Å apart, two up and two down. DFT often gives a metal weak moments that the real one lacks, so this one's may not be real.", "This is the lowest state found from ten collinear starts. The list's distances and energies, per Co, are from rougher runs with fewer k-points, on the structure relaxed from parallel spins. With the full k-points, and relaxed only where that promised a gain, this state lies 0.5 meV per Co below the state without moments. Relaxing this order promised next to no gain, so its structure is the one to which the parallel start relaxed."]}}